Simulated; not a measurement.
{"formula": "NaHgReO4", "space_group": "Cmcm", "property": "relaxed structure and formation energy", "method": {"name": "r²SCAN+rVV10", "program": "our DFT code", "known_error": "On layered crystals in our tests, it missed measured formation enthalpies by 0.08 eV per atom and volumes by 1.9% on average. Its competing phases and elements may have used any of our builds. Put on one zero, their energies agreed within 0.13 meV per atom in nine of ten, but about one magnetic run in fifty ended in another state."}, "notes": ["The values with spin–orbit coupling rest on a further run, with no atom moved. All the others leave it out. In our tests on six compounds, our DFT code and VASP differed by 0.01 eV per atom on average in the coupling's effect on the formation energy.", "The hull is built from a list of measured and predicted phases of these elements, in the same method. Most of those were relaxed by a learned potential and then loosely by DFT, which in a few left the potential's cell as it was.", "In our tests the cohesive energies of 22 transition metals missed by 0.4 eV per atom on average, and a compound carries its elements' errors in proportion.", "A label such as O1 counts that element's sites, in the structure's order.", "The formation energy is relative to bcc Na, solid Hg, hcp Re and O₂ molecules.", "Our list of phases has no other structure of this formula, so none was compared.", "The gap in r²SCAN+rVV10 is typically 20 to 30% too narrow, by our tests."], "values": {"formation_energy_eV_per_atom": -1.605, "energy_above_hull_meV_per_atom": 106, "cohesive_energy_eV_per_atom": 4.64, "band_gap_eV": 2.94, "gap_is_direct": false, "least_direct_gap_eV": 3.07, "density_g_per_cm3": 5.85, "volume_Å3_per_atom": 19.22, "magnetic_order": "none", "formation_energy_with_spin_orbit_eV_per_atom": -1.582, "band_gap_with_spin_orbit_eV": 2.92, "least_direct_gap_with_spin_orbit_eV": 3.06, "dimensions_of_bonding": 3, "is_polar": false, "nearest_neighbours_Å": {"Re–O": 1.72, "Na–O": 2.29, "Hg–O": 3.12}, "neighbours": {"Na": "6 O (2 at 2.29, 2 at 2.33 and 2 at 2.67 Å)", "Hg": "4 O (2 at 3.12 and 2 at 3.34 Å) [HgO₄, flat, with angles of 53, 77, 115 and 168°; 6 more O at 3.77 to 3.80 Å]", "Re": "4 O (2 at 1.72 and 2 at 1.73 Å) [ReO₄ tetrahedron]", "O1": "1 Re at 1.73 Å and 2 Na at 2.29 and 2.67 Å", "O2": "1 Re at 1.72 Å, 1 Na at 2.33 Å and 2 Hg at 3.12 and 3.34 Å"}, "shortest_distances_of_other_pairs_Å": {"Na–Re": 3.33, "Na–Hg": 3.69, "Hg–Re": 3.8, "Na–Na": 3.96, "Hg–Hg": 4.0}, "lowest_mixture_of_other_formulas": [{"formula": "NaReO4", "space_group": "I4_1/a", "share_of_atoms": 0.857, "formation_energy_eV_per_atom": -1.996, "structure_is_from": "the Materials Project"}, {"formula": "Hg", "share_of_atoms": 0.143}], "energy_above_that_mixture_meV_per_atom": 106}, "structure": {"cell": {"a": 6.927, "b": 10.823, "c": 7.179}, "sites": [["Na", "4c", 0, 0.0776, 0.25], ["Hg", "4c", 0, 0.4186, 0.25], ["Re", "4c", 0, 0.77, 0.25], ["O", "8f", 0, 0.1333, 0.5581], ["O", "8g", 0.2014, 0.6763, 0.25]], "relaxed_in": "r²SCAN+rVV10", "before_relaxation": {"source": "a calculated one from the Alexandria database", "space_group": "P2_1/m", "cell": {"a": 6.9, "b": 7.521, "c": 7.082, "beta": 118.03}, "sites": [["Na", "2e", 0.1205, 0.25, 0.2367], ["Hg", "2e", 0.4628, 0.25, 0.9373], ["Re", "2e", 0.7936, 0.25, 0.5938], ["O", "2e", 0.5078, 0.25, 0.4343], ["O", "2e", 0.9172, 0.25, 0.4268], ["O", "4f", 0.1244, 0.5612, 0.2412]]}}, "notes_on_the_results": {"notes": ["DFT reaches this structure both by itself and after a learned potential has taken the relaxation's first steps. No distortion of lower symmetry was looked for, except any that an order of spins or orbitals brings, so the crystal may be unstable against one.", "The crystal's relaxation began in space group P2_1/m with 14 atoms in the primitive cell, and ended within 0.03 Å of the higher symmetry of space group Cmcm.", "Through its 6 O, Na shares edges with 2 Na, 1 Hg and 1 Re, and corners with 2 Hg and 4 Re. Through its 4 O, Hg shares edges with 1 Na and 1 Re, and corners with 2 Na, 4 Hg (Hg–O–Hg 168°) and 2 Re. Through its 4 O, Re shares edges with 1 Na and 1 Hg, and corners with 4 Na and 2 Hg.", "The crystal's strongest bonds, judged by their lengths, formed layers before its relaxation, and now form a three-dimensional network. A bond that joins them, Na–O, has shortened from 3.31 to 2.67 Å.", "No moments survive from a start with parallel spins.", "The band gap is indirect, from a point near k = (0.58, 0.02, 0) to Γ. The least direct gap lies at a point near k = (0.25, 1, 0). Here k is in the reciprocal axes of the conventional cell."]}, "run_times": {"relaxation_and_ground_state": ["The learned potential PET-MAD, first guess at the structure, which DFT may not use (14 atoms): 13 s on 4 vCPUs (AMD EPYC).", "Our DFT code, r²SCAN+rVV10 single point, 3 runs (14 atoms): from 5 s (3×3×3 k-mesh) to 14 s (40 k-points, spin-polarised) on 4 vCPUs (AMD EPYC), summing to 28 s.", "Our DFT code, r²SCAN+rVV10 relaxation, 4 runs (14 atoms): from 5 s (3×3×3 k-mesh, 2 steps) to 10 s (144 k-points, 2 steps) on 16 vCPUs, summing to 32 s.", "Our DFT code, r²SCAN+rVV10 single point with band energies, 2 runs (14 atoms, 40 k-points): 11 s (bands at 35 k-points) and 14 s (bands at 102 k-points) on 16 vCPUs (Intel Xeon).", "Our DFT code, r²SCAN+rVV10 single point with band energies (14 atoms, 40 k-points, bands at 10 k-points): 16 s on 4 vCPUs (Intel Xeon).", "Our DFT code, r²SCAN+rVV10+SOC single point with band energies (14 atoms, 3×3×3 k-mesh, bands at 12 k-points): 9 s on 16 vCPUs (Intel Xeon).", "Together these used 21 vCPU-minutes."]}}